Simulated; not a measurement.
{"formula": "KNaFeO3", "space_group": "C2/c", "property": "magnetocrystalline anisotropy and orbital moments", "method": {"name": "r²SCAN with spin–orbit coupling, in the projected form, by second variation", "program": "dft", "known_error": "Our tests hardly cover such a crystal, and so don't give its error. r²SCAN has no unique form for spins that can tilt. On 60 random magnets with small cells, in the DFT code but with older PAW data and coarser k-meshes, the spin–orbit part in its multicollinear form, which we trust less, differed from the projected form's by a median of 21%, and had the other sign for 6. In the projected form, second variation came within 10% of self-consistent runs for 56 of the 58 of those that had both."}, "notes": ["None of the insulators with first-row d³ or high-spin d⁵ ions that we set against measurement had a measured anisotropy over 0.3 meV per magnetic atom. Where the calculated one was larger, PBE and r²SCAN have differed by as much as a factor of two or three.", "The anisotropy is for 0 K, and includes the dipolar energy. We haven't tested the orbital moments against measurements.", "An element's sites are numbered as they come in the structure.", "The remaining notes are on the crystal's structure and ground state.", "In our tests on oxides, the gap in r²SCAN with a U missed measured ones by 0.5 eV on average, and was about as often too wide as too narrow.", "r²SCAN+U can choose the wrong magnetic order, or give one to a crystal that really has none."], "caution": "Some of these results are doubtful; see the notes after them.", "values": {"anisotropy_constant_MJ_per_m3": 0.99, "anisotropy_energy_meV_per_magnetic_atom": 0.5, "easy_axis": "[1 0 0.96]", "hard_axis": "[−0.82 0 1]", "direction_is_clear_of_the_known_error": null, "orbital_moments_μB": {"spins along [1 0 0.96]": {"Fe": 0.001, "O1": 0.007, "O2": -0.002}, "spins along b": {"Fe": 0.008, "O1": -0.001, "O2": -0.002}}}, "structure": {"cell": {"a": 5.597, "b": 11.121, "c": 5.267, "beta": 98.49}, "sites": [["K", "4e", 0, 0.2438, 0.25], ["Na", "4e", 0, 0.919, 0.25], ["Fe", "4e", 0, 0.5558, 0.25], ["O", "4e", 0, 0.7142, 0.25], ["O", "8f", 0.2101, 0.4605, 0.51]], "relaxed_in": "r²SCAN+U (U = 2.5 eV on Fe)", "starting_structure": "a calculated one from the Alexandria database"}, "ground_state": {"method": "r²SCAN+U", "program": "dft", "energy_above_hull_meV_per_atom": 0, "magnetic_order": "antiferromagnetic"}, "notes_on_the_results": {"notes": ["In the calculated order, spins are opposed in all of the Fe–Fe pairs at 2.91 Å. The real crystal's pattern can be another.", "These values may be far off, even in sign, since it is an insulator whose Fe has 4 of one spin's d orbitals, and none of the other's, over 80% full.", "Spin–orbit coupling is added to the collinear state by second variation. In r²SCAN the spin moments within atomic spheres are Fe ±2.88, O1 ±0.24, O2 ±0.07 μB. This calculation leaves out the U, so its moments and gap differ from the ground state's. Without spin–orbit coupling, and on a rough k-mesh, the gap is about 1.4 eV.", "The easiest direction comes out as [1 0 0.96]. Spins along b cost 0.50 meV per magnetic atom more, and along [−0.82 0 1], the hardest, 0.70. The barrier between the first two is K = 0.99 MJ/m³.", "In meV per magnetic atom, the energy along b less that along [1 0 0.96] is made of +0.53 from spin–orbit coupling in second variation and −0.02 from the dipolar fields between the atoms (without a sample's shape). Half the change in each element's spin–orbit energy is K +0.00, Na +0.00, Fe +0.51, O +0.02. That splits what two elements cause together equally between them, and would add up to the first part if second order were exact.", "Orbital moments are means over a site's atoms, projected on orthogonalised (Löwdin) atomic orbitals, in second variation, and positive where parallel to the atom's spin.", "The dipolar part is summed over the spin density of the run without spin–orbit coupling. It leaves out each atom's field on itself, taking an atom to be all the points that lie nearest to it. With touching spheres as the atoms, it would be −0.01 meV per magnetic atom, in place of −0.02.", "In its projected form, r²SCAN sees the spin density only along the direction that is being tested, so a tilt of the spins away from that direction has no exchange field.", "The finest k-mesh has 512 points, with a smearing of 0.05 eV. The directions are compared by their free energies at that smearing. The PAW data and the cutoff, of 594 eV, are the defaults of the DFT code."]}, "run_times": {"this_property": ["r²SCAN single point (12 atoms, 64 k-points, spin-polarised): 26 s on 4 vCPUs (Intel Xeon).", "NumPy and SciPy, dipolar sum over the spin density: 9 s on 4 vCPUs (Intel Xeon).", "r²SCAN single point with force-theorem magnetic anisotropy, continued from the converged state, 2 runs (12 atoms, 64 k-points, spin-polarised): 63 s and 3.5 min (512-point k-mesh for the non-self-consistent bands) on 4 vCPUs (Intel Xeon).", "Together these used 20 vCPU-minutes."]}}